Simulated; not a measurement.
{"fragment": "MoO2I2", "formula": "MoO2I2", "face": "Mo₅Si₃(110)", "about": "Part of a network of reactions for the thermal atomic layer deposition of Mo5Si3 on itself. The slab was cut from the crystal at rev-vdW-DF2's lattice (a = 9.661, c = 4.905 Å), and is 6.8 Å thick, with its lowest 39% of atoms held and Si outermost. In rev-vdW-DF2 it had the lowest surface energy of 18 endings of 3 low-index faces that aren't polar, each in its smallest cell, at chemical potentials midway between those of the film's equilibria with its two neighbouring solids. In rev-vdW-DF2's tests of this slab with Cl, CO and an adatom, a finer k-mesh than the energies' moved an energy of adsorption by up to 0.01 eV (0.7%), a wider cell (where the site was the same) by 0.010 eV (0.5%), and more held layers by 0.11 eV (5.8%), where the percentages are of those energies' mean size.", "method": "Plane-wave PAW DFT. rev-vdW-DF2 made the structures and vibrations, from starts that learned potentials proposed, and r²SCAN+rVV10, optB88-vdW and RPBE are single points on those structures. optB88-vdW is close kin to rev-vdW-DF2, so their agreement shows little, and RPBE has no dispersion, so it binds large fragments too weakly. A star marks what is adsorbed. Each fragment is alone in its cell on a clean face, where a film that grows is crowded and rough. Energies are electronic, with no zero-point energy unless they say so. The slab is Mo30Si24, with its lowest 21 atoms held, in a cell of 1.01 nm² by 22.5 Å, with a dipole correction. Its k-mesh is 2×2 shifted for structures and 3×3 for energies, which are extrapolated from a Gaussian smearing of 0.2 eV. Each energy had a search for lower electronic states. rev-vdW-DF2's also tested for a magnet, and the other methods have spin only where it found one. Free molecules and solids were relaxed in rev-vdW-DF2 too, in cells and meshes of their own, and each method has one cutoff for them and the slab. Atoms count as bonded within 1.22 times the sum of their covalent radii plus 0.1 Å, and hollows of different stacking aren't told apart. Wavenumbers are with the slab held still, so by the reduced mass the stretch of a bond to one of its atoms is too low, by up to about half where that atom is much the lighter.", "search": "The learned potential PET-MAD relaxed 112 starts, which were made by bringing the free molecule down onto the face, and as that could put its centre on the slab, 72 more that were docked. It then tried 96 changes to the lowest. Another learned potential relaxed 144 more starts. DFT relaxed 4 of the proposed structures.", "known_errors": ["Against 9 binding energies of H, O and small molecules on Ru, Rh and Ir, derived from measurements, the mean absolute error was 0.33 eV (29% of the mean size) in rev-vdW-DF2, 0.49 (43%) in r²SCAN+rVV10, 0.33 (29%) in optB88-vdW and 0.29 (25%) in RPBE. In rev-vdW-DF2, all of them were too strong. RPBE's error is mostly that of NH₃ and two alkanes, which it binds too weakly or not at all. In rev-vdW-DF2, 7 differences between them of over 0.2 eV (0.61 on average) were 25% off, and 100% had the right sign. So rev-vdW-DF2 missed our pass mark (0.2 eV and 25%, with differences under 50% off and 85% right in sign). Trends between faces are barely tested. No measured case had a halogen, a precursor or a large ligand, or was on Mo or a compound.", "In all 26 whole reactions that were checked against tabulated enthalpies (of metal halides, carbonyls and RuO₄), all four methods put the way from the gaseous precursor to the film too far uphill, by a mean 1.6 to 1.9 eV a molecule (47% to 57% of the mean size). Their spread doesn't show this error, and how it's shared among the steps is unknown.", "A random 75 early fragments were searched again, about three times as hard and from another seed. In rev-vdW-DF2 that found a state over 0.1 eV lower (3% of a mean formation energy) in 6 of them, by at most 0.8 eV. The larger ones among them had had about 50 to 65 starts on PET-MAD, where later ones have 112."], "first_starts_that_became_something_else_on_PET-MAD": {"MoO2I* + I*": 61, "MoO2* + 2 I*": 5}, "adsorption_energy_eV": {"reaction": "MoO2I2(g) → MoO2I2*", "rev-vdW-DF2": -3.43, "r²SCAN+rVV10": -3.74, "optB88-vdW": -3.36, "RPBE": -1.5, "range": "2.24 eV, 74% of their mean size (0.38 eV without RPBE)", "signs": "agree"}, "formation_energy_eV": {"reaction": "Mo(solid) + 2 HI(g) + 2 H2O(g) → MoO2I2* + 3 H2(g)", "rev-vdW-DF2": -4.01, "r²SCAN+rVV10": -4.15, "optB88-vdW": -4.27, "RPBE": -2.33, "range": "1.94 eV, 53% of their mean size (0.26 eV without RPBE)", "signs": "agree"}, "desorption": {"about": "Whole, by detailed balance with an ideal gas, assuming that every collision sticks with no barrier, on 15 sites a nm². It may react sooner. The adsorbate's atoms vibrate harmonically on a rigid slab, with imaginary modes and those under 50 cm⁻¹ raised to that, which understates the entropy of what is loosely bound.", "°C": [200, 300, 400], "rev-vdW-DF2_zero_point_change_on_adsorbing_eV": 0.01, "free_energy_of_adsorption_at_10_Pa_eV": {"rev-vdW-DF2": [-1.96, -1.66, -1.37], "r²SCAN+rVV10": [-2.27, -1.97, -1.68], "optB88-vdW": [-1.88, -1.59, -1.29], "RPBE": [-0.03, 0.27, 0.56]}, "log10_rate_constant_per_s": {"rev-vdW-DF2": [-17.3, -11.0, -6.7], "r²SCAN+rVV10": [-20.5, -13.8, -9.0], "optB88-vdW": [-16.5, -10.4, -6.1], "RPBE": [3.3, 5.9, 7.7], "range": [23.8, 19.7, 16.7], "range_without_RPBE": [4.0, 3.4, 2.9]}}, "in_rev-vdW-DF2": {"bonded": "Mo to 3 Mo and 3 Si; I to 2 Mo; O to 1 Si; O to 2 Mo", "bonds_to_the_slab_Å": {"Mo1–Si(s)": [2.45, 2.48, 2.6], "Mo1–Mo(s)": [2.94, 2.96, 3.29], "I2–Mo(s)": [2.84, 2.85], "O4–Si(s)": [1.65], "O5–Mo(s)": [2.0, 2.02]}, "own_bonds_Å": {"Mo1–I2": 3.04, "Mo1–I3": 2.69, "Mo1–O4": 2.05, "Mo1–O5": 2.23}, "bader_charge_e": -2.08, "bader_charges_e": {"Mo1": 0.93, "I2": -0.26, "I3": -0.33, "O4": -1.34, "O5": -1.07}, "work_function_eV": {"clean": 4.92, "with_it": 5.49}, "d_band_centre_of_the_bonded_atoms_when_clean_eV": -0.34, "largest_move_of_a_slab_atom_Å": 0.27, "wavenumbers_cm-1": "22 45 58 81 92 120 148 186 209 236 247 394 426 497 681", "poses_and_their_eV_above_it_on_the_structures_mesh": [["Mo to 3 Mo and 3 Si; I to 2 Mo; O to 1 Si; O to 2 Mo", 0.0], ["Mo to 2 Mo and 3 Si; I to 2 Mo (×2); O to 1 Si", 0.24], ["Mo to 3 Mo and 3 Si; I to 2 Mo; I to 1 Mo; O to 1 Si; O to 1 Mo and 1 Si", 0.33]], "structure_Å": "Mo1 0.00 0.00 0.86; I2 0.81 -2.85 1.54; I3 -1.00 0.90 3.19; O4 1.89 0.16 1.61; O5 -2.17 0.05 0.36; Mo(s) 0.73 0.52 -1.95; Si(s) -0.76 -1.40 -1.04; Mo(s) -1.81 1.51 -0.94; Mo(s) 1.88 -2.01 -0.95; Si(s) 2.43 0.58 0.11; Si(s) 0.58 2.25 0.08; Mo(s) -0.01 -3.96 -0.95; Mo(s) -3.61 -0.57 -0.91"}, "run_times": ["a search for a fragment's poses with the learned potential PET-MAD (59 atoms): 1,009 s on 16 vCPUs (AMD EPYC).", "relaxations with a learned potential, and not DFT (59 atoms): 28 s on one shared H100.", "rev-vdW-DF2 relaxation of a slab, 5 runs (54 to 59 atoms): 20 to 253 s each on 16 vCPUs (AMD EPYC, Intel Xeon).", "rev-vdW-DF2 single point on a slab, with a search for lower electronic states, 3 runs (54 to 59 atoms): 14 to 303 s each on 16 vCPUs (AMD EPYC, Intel Xeon).", "r²SCAN+rVV10 single point on a slab, with a search for lower electronic states, 2 runs (54 to 59 atoms): 105 to 221 s each on 16 vCPUs (Intel Xeon).", "optB88-vdW single point on a slab, with a search for lower electronic states, 2 runs (54 to 59 atoms): 19 to 47 s each on 16 vCPUs (AMD EPYC, Intel Xeon).", "RPBE single point on a slab, with a search for lower electronic states, 2 runs (54 to 59 atoms): 16 to 63 s each on 16 vCPUs (AMD EPYC, Intel Xeon).", "rev-vdW-DF2 force constants of an adsorbate by finite differences in the DFT code (59 atoms): 813 s on 16 vCPUs (Intel Xeon)."]}